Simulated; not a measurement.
{"formula": "Fe3CrSn2(PO4)6", "space_group": "R3", "property": "band gap and magnetic moments under pressure", "method": {"name": "r²SCAN+U (U = 2.5 eV on Fe and 1 eV on Cr), from cells of slightly less and more volume with the shape and atoms relaxed, at 0 K", "program": "dft", "known_error": "In our tests of r²SCAN on nine mostly stiff crystals without moments, the gap's dE/d ln V was on average 1.0 eV from the measured one and its dE/dP 7 meV per GPa, though a soft crystal's error per GPa can be many times that, and those tests say nothing of a magnet's slopes."}, "notes": ["The slopes leave out spin–orbit coupling, which can change them.", "The remaining notes are on the crystal's structure and ground state.", "In our tests on oxides, the gap in r²SCAN with a U missed measured ones by 0.5 eV on average, and was about as often too wide as too narrow.", "r²SCAN+U can choose the wrong magnetic order, or give one to a crystal that really has none."], "caution": "Some of these results are doubtful; see the notes after them.", "structure": {"cell": {"a": 8.603, "c": 21.313}, "sites": [["Fe", "3a", 0, 0, 0], ["Fe", "3a", 0, 0, 0.2033], ["Fe", "3a", 0, 0, 0.5064], ["Cr", "3a", 0, 0, 0.712], ["Sn", "3a", 0, 0, 0.3549], ["Sn", "3a", 0, 0, 0.8558], ["P", "9b", 0.0382, 0.6613, 0.7669], ["P", "9b", 0.0469, 0.3737, 0.2761], ["O", "9b", -0.0103, 0.1922, 0.5482], ["O", "9b", 0.0025, 0.8067, 0.0422], ["O", "9b", 0.0002, 0.8166, 0.7699], ["O", "9b", 0.0382, 0.1847, 0.2819], ["O", "9b", 0.1325, 0.6615, 0.8278], ["O", "9b", 0.1422, 0.4742, 0.3341], ["O", "9b", 0.1485, 0.4799, 0.6056], ["O", "9b", 0.1857, 0.7025, 0.095]], "relaxed_in": "r²SCAN+U (U = 2.5 eV on Fe and 1 eV on Cr)", "starting_structure": "a calculated one from the Materials Project"}, "values": {"gap_slope_with_pressure_meV_per_GPa": null, "gap_slope_with_log_volume_eV": null, "least_direct_gap_slope_with_log_volume_eV": null, "log_moment_slope_with_log_volume": 0.04, "hydrostatic_bulk_modulus_GPa": 109}, "ground_state": {"method": "r²SCAN+U", "program": "dft", "energy_above_hull_meV_per_atom": 88, "band_gap_eV": 0.87, "band_gap_with_spin_orbit_eV": 0.86, "magnetic_order": "ferrimagnetic"}, "notes_on_the_results": {"notes": ["With 2% less and more volume (steps of 0.02 in ln V), and the shape and atoms relaxed, in the same magnetic order, the pressure changes by +1.97 and −2.38 GPa, which is a bulk modulus of 109 GPa. Each 1% of volume changes a by 0.37% and c by 0.26%.", "The r²SCAN+U gap changes by −54 meV when squeezed and by +96 meV when stretched. Those make no single slope. The squeezed side alone gives a dE/d ln V of 2.69 eV and the stretched side 4.81, and neither counts as a result.", "The least direct gap changes by −55 meV when squeezed and by +97 meV when stretched. Those make no single slope. The squeezed side alone gives a dE/d ln V of 2.76 eV and the stretched side 4.85, and neither counts as a result.", "The integral of the spin density's size, which is 0.50 μB per atom, changes by −0.08% when squeezed and by +0.09% when stretched, so d ln m/d ln V is 0.04. The net moment doesn't change."]}, "run_times": {"this_property": ["r²SCAN+U relaxation in a fixed cell, 7 runs (36 atoms, 98 k-points, spin-polarised): from 1.8 min to 4.0 min (both of those: 10 steps) on 16 vCPUs, summing to 21 min.", "r²SCAN+U single point with band energies, 3 runs (36 atoms, 98 k-points, bands at 32 k-points, spin-polarised): 38 s to 2.1 min each on 16 vCPUs, summing to 4.0 min.", "Together these used 6.8 vCPU-hours."]}}